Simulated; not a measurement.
{"formula": "Mg3MnSe4", "space_group": "P-43m", "property": "relaxed structure and formation energy", "method": {"name": "r²SCAN+rVV10", "program": "dft"}, "notes": ["A learned potential took the relaxation's first steps, and DFT finished it. No distortion of lower symmetry was looked for, except any that an order of spins or orbitals brings, so the crystal may be unstable against one.", "The hull is built from a list of measured and predicted phases of these elements, in the same method. Most of those were relaxed by a learned potential and then loosely by DFT, which in a few left the potential's cell as it was.", "In our tests the cohesive energies of 22 transition metals missed by 0.4 eV per atom on average, and a compound carries its elements' errors in proportion.", "The formation energy is relative to hcp Mg, antiferromagnetic δ-Mn (lower in r²SCAN+rVV10 than its usual form) and trigonal Se.", "Its gap is called direct or indirect in the zone of the magnetic cell, which is twice as large as the crystal's primitive cell and folds its bands.", "Without a U, the gap in r²SCAN+rVV10 of a compound with moments on an open d shell can be several times too narrow.", "r²SCAN+rVV10 can choose the wrong magnetic order, or give one to a crystal that really has none."], "values": {"formation_energy_eV_per_atom": -1.305, "energy_above_hull_meV_per_atom": 33, "cohesive_energy_eV_per_atom": 3.77, "band_gap_eV": 2.73, "gap_is_direct": false, "least_direct_gap_eV": 2.77, "density_g_per_cm3": 3.57, "volume_Å3_per_atom": 25.78, "magnetic_order": "antiferromagnetic", "kind_of_order_is_decided_in_this_method": true, "net_moment_μB_per_formula_unit": 0.0, "dimensions_of_bonding": 3, "is_polar": false, "nearest_neighbours_Å": {"Mn–Se": 2.54, "Mg–Se": 2.56}, "neighbours": {"Mg": "4 Se at 2.56 Å [MgSe₄ tetrahedron]", "Mn": "4 Se at 2.54 Å [MnSe₄ tetrahedron]", "Se": "1 Mn at 2.54 Å and 3 Mg at 2.56 Å"}, "lowest_mixture_of_other_formulas": [{"formula": "MgSe", "space_group": "Fm-3m", "share_of_atoms": 0.75, "formation_energy_eV_per_atom": -1.473, "structure_is_from": "the Materials Project"}, {"formula": "MnSe", "space_group": "P6_3/mmc", "share_of_atoms": 0.25, "formation_energy_eV_per_atom": -0.93, "structure_is_from": "the Materials Project"}], "energy_above_that_mixture_meV_per_atom": 33}, "structure": {"cell": {"a": 5.908}, "sites": [["Mg", "3c", 0, 0.5, 0.5], ["Mn", "1a", 0, 0, 0], ["Se", "4e", 0.2482, 0.2482, 0.2482]], "relaxed_in": "r²SCAN+rVV10", "before_relaxation": {"source": "a calculated one, made by putting other elements into a structure from the Materials Project or the Crystallography Open Database and relaxing it with the learned potential PET-OMat", "space_group": "P-43m", "cell": {"a": 5.968}, "sites": [["Mg", "3c", 0, 0.5, 0.5], ["Mn", "1a", 0, 0, 0], ["Se", "4e", 0.2465, 0.2465, 0.2465]]}}, "notes_on_the_results": {"notes": ["Through its 4 Se, Mg shares corners with 8 Mg (Mg–Se–Mg 109°) and 4 Mn. Through its 4 Se, Mn shares corners with 12 Mg.", "Another structure of this formula, one built by analogy with a form of Cd₃MnSe₄, in space group Pmn2_1, lies 3 meV per atom below the crystal, which counts as a tie, and has nearly the same volume."], "on_the_method": {"known_error": "On compounds with a large volume per atom in our tests, it missed measured formation enthalpies by 0.06 eV per atom and volumes by 1.7% on average. Its competing phases and elements may have used any of our builds. Put on one zero, their energies agreed within 0.13 meV per atom in nine of ten, but about one magnetic run in fifty ended in another state."}}, "run_times": {"relaxation_and_ground_state": ["r²SCAN+rVV10 single point, 7 runs (spin-polarised): from 9 s (8 atoms, 54 k-points, light settings) to 19 s (16 atoms, 32 k-points, light settings) on 4 vCPUs (AMD EPYC), summing to 85 s.", "r²SCAN+rVV10 single point, 2 runs (16 atoms, 128 k-points, spin-polarised): 14 to 16 s each on 16 vCPUs (AMD EPYC).", "r²SCAN+rVV10 relaxation (8 atoms, 54 k-points, spin-polarised, 4 steps): 16 s on 4 vCPUs (AMD EPYC).", "r²SCAN+rVV10 single point with band energies, 2 runs (16 atoms, 128 k-points, spin-polarised): 30 s (bands at 24 k-points) and 33 s (bands at 58 k-points) on 16 vCPUs (AMD EPYC).", "Together these used 32 vCPU-minutes."]}}